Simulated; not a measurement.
{"formula": "NaMnP", "space_group": "P4/nmm", "property": "dielectric response", "method": {"name": "r²SCAN finite displacements for the vibrations and the Born charges, by forces and Berry phases, and HSE06 perturbation theory for the electronic permittivity, at 0 K, in its magnetic order", "program": "dft", "known_error": "In our tests of this method on magnetic insulators in which HSE06 gave a value, most of them with a U, the electronic permittivity was typically 5% from the measured one (12 crystals, whose mean errors reached 10%), and the static one typically 7% (15, many measured at room temperature, whose mean errors reached 21%)."}, "notes": ["Perturbation theory here doesn't take r²SCAN with spin, so the electronic permittivity is HSE06's, on the same structure.", "The indices and the reflectance, at normal incidence, hold well below the gap and above the vibrations, and the polarisability is by Clausius and Mossotti's relation. A single permittivity is a mean over directions, and the single index and the reflectance follow from the mean electronic permittivity. The principal indices are listed lowest first, and the birefringence is their spread.", "Tensors have x along a and y in the plane of a and b, and a Born tensor is that of the atom at its site's listed position, with a row for each direction of the field.", "The listed frequencies are harmonic, at Γ and transverse, with each degenerate set given once. Stability away from Γ wasn't calculated.", "The remaining notes are on the crystal's structure and ground state.", "r²SCAN can choose the wrong magnetic order, or give one to a crystal that really has none."], "caution": "Some of these results are doubtful; see the notes after them.", "values": {"static_permittivity": 11.5, "electronic_permittivity": 7.29, "ionic_permittivity": 4.22, "refractive_index": 2.7, "principal_refractive_indices": [2.393, 2.84, 2.84], "birefringence": 0.447, "reflectance_below_the_gap": 0.211, "electronic_polarisability_Å3_per_formula_unit": 9.07, "static_permittivity_tensor": [[12.8, 0, 0], [0, 12.8, 0], [0, 0, 8.86]], "electronic_permittivity_tensor": [[8.07, 0, 0], [0, 8.07, 0], [0, 0, 5.73]], "born_charges_e": [{"site": "Na", "mean": 1.21, "tensor": [[1.11, 0, 0], [0, 1.11, 0], [0, 0, 1.39]]}, {"site": "Mn", "mean": 0.91, "tensor": [[1.28, 0, 0], [0, 1.28, 0], [0, 0, 0.17]]}, {"site": "P", "mean": -2.12, "tensor": [[-2.4, 0, 0], [0, -2.4, 0], [0, 0, -1.56]]}], "infrared_active_frequencies_cm-1": [133, 190, 284, 317], "permittivity_that_each_adds": [1.57, 0.89, 1.6, 0.16], "other_optical_frequencies_cm-1": [147, 168, 176, 194, 275, 280], "highest_polar_longitudinal_frequency_cm-1": 333}, "structure": {"origin_choice": 2, "cell": {"a": 4.056, "c": 6.827}, "sites": [["Na", "2c", 0.25, 0.25, 0.3593], ["Mn", "2a", 0.75, 0.25, 0], ["P", "2c", 0.25, 0.25, 0.7962]], "relaxed_in": "r²SCAN", "starting_structure": "a calculated one from the Materials Project"}, "ground_state": {"method": "r²SCAN", "program": "dft", "energy_above_hull_meV_per_atom": 0, "magnetic_order": "antiferromagnetic"}, "notes_on_the_results": {"notes": ["Of the 4.22 that the ions add to the mean permittivity, 1.60 comes from the vibration at 284 cm⁻¹ (kinetic energy 68% P and 32% Mn), 1.57 from that at 133 cm⁻¹ (78% Na and 18% Mn) and 0.89 from that at 190 cm⁻¹ (79% Na and 13% Mn). The polar vibrations' mean frequency, weighted by what each adds and taken over inverse squares, is 176 cm⁻¹.", "The lowest optical vibration's kinetic energy is 78% Na and 18% Mn, and the highest one's 63% P and 37% Mn.", "Where the gap without exact exchange is narrow or closed, as it is here, HSE06's electronic permittivity can be far off.", "Whether it has a gap depends on its magnetic state, since it is a metal in at least one other that was tried.", "The structure's symmetry forbids piezoelectricity.", "For comparison, the crystal was relaxed again and calculated wholly in PBEsol, with a U of 3.9 eV on Mn. Its volume there is 5.1% larger. Its gap on the k-mesh is then 1.30 eV. That gives a mean electronic permittivity of 8.07 and a static one of 14.1, with the lowest vibration at 110 cm⁻¹. That relaxation, and any run in PBEsol with phonons or Berry phases, count in this record's times, but not in its values.", "The remaining notes are on the crystal's structure and ground state.", "Without a U, the gap in r²SCAN of a compound with moments on an open d shell can be several times too narrow."]}, "run_times": {"this_property": ["r²SCAN finite-difference Γ-point phonons with their ground state (6 atoms, 192 k-points, spin-polarised): 48 s on 16 vCPUs (AMD EPYC).", "r²SCAN single point with Berry-phase polarisation, 6 runs (6 atoms, 486 k-points, spin-polarised): 21 to 39 s each on 4 vCPUs (Intel Xeon), summing to 3.2 min.", "r²SCAN single point with Berry-phase polarisation, 3 runs (6 atoms, 486 k-points, spin-polarised): 15 to 18 s each on 16 vCPUs, summing to 50 s.", "HSE06 single point (6 atoms, 64 k-points, spin-polarised): 15 s on 16 vCPUs (AMD EPYC).", "HSE06 DFPT permittivity and Born charges with their ground state (6 atoms, 64 k-points, further k-points of its own for the field's response, spin-polarised): 4.3 min on 16 vCPUs (AMD EPYC).", "PBEsol+U single point, 2 runs (6 atoms, spin-polarised): 4 s (96 k-points) and 12 s (384 k-points) on 4 vCPUs (AMD EPYC).", "PBEsol+U relaxation (6 atoms, 96 k-points, spin-polarised, 6 steps): 12 s on 4 vCPUs (AMD EPYC).", "PBEsol+U single point with band energies, 4 runs (6 atoms, 384 k-points, spin-polarised): from 9 s (bands at 4 k-points) to 17 s (bands at 63 k-points) on 4 vCPUs (AMD EPYC), summing to 46 s.", "PBEsol+U DFPT Γ-point phonons, permittivity and Born charges with their ground state (6 atoms, 192 k-points, 1,152-point k-mesh for the density and further k-points of its own for the field's response, spin-polarised): 59 s on 16 vCPUs (AMD EPYC).", "Together these used 2.2 vCPU-hours."]}}